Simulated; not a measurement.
{"formula": "Pb", "space_group": "Fm-3m", "property": "sound speeds, the Debye temperature, and rough estimates of the thermal conductivity", "method": {"name": "Christoffel's equation for sound, starting from the crystal as relaxed in r²SCAN+D3", "program": "dft", "run_in": "r²SCAN+D3", "by_quantity": ["Debye temperature, longitudinal speed of sound, transverse speed of sound: r²SCAN+D3, from the elastic constants"], "in_general": "The elastic constants, from strained cells in the ground state's own method, give the speeds and the Debye temperature. Cahill's model gives the conductivity of a glass, and Slack's formula a rough one for the crystal, with no scattering calculated and the anharmonicity guessed from Poisson's ratio. In our test on 51 measured crystals, with r²SCAN's elastic constants, Slack's was typically off by a factor of 2.6, either way. The ground state's own program gives the stresses. Our own scripts fit the elastic constants to them, and apply the published formulas."}, "values": {"longitudinal_sound_speed_of_a_polycrystal_in_km/s": 2.36, "shear_sound_speed_of_a_polycrystal_in_km/s": 1.02, "Debye_mean_of_the_sound_speeds_in_km/s": 1.13, "highest_sound_speed_in_any_direction_in_km/s": 2.54, "lowest_sound_speed_in_any_direction_in_km/s": 0.7, "acoustic_impedance_of_a_polycrystal_in_MRayl": 26.6, "Debye_temperature_from_the_elastic_constants_in_K": 107, "least_lattice_thermal_conductivity_at_300_K_by_Cahill's_model_in_W/(m_K)": 0.25, "lattice_thermal_conductivity_at_300_K_by_Slack's_formula_in_W/(m_K)": null}, "structure": {"cell": {"a": 4.959}, "sites": [["Pb", "4a", 0, 0, 0]], "relaxed_in": "r²SCAN+D3", "starting_structure": "a measured one from the Crystallography Open Database"}, "notes_on_the_results": {"notes": ["Sound, from the elastic constants by the DFT code's r²SCAN+D3: in a polycrystal 2.36 km/s lengthwise and 1.02 in shear, from a bulk modulus of 47.2 GPa, a shear modulus of 11.7 GPa and a density of 11.28 g/cm³. Its acoustic impedance is 26.6 MRayl.", "The three waves' speeds in km/s are 2.20, 1.30 and 1.30 along a. Over all directions they range from 0.70 to 2.54.", "Debye temperature: 107 K, from a mean speed of 1.13 km/s, which is over the single crystal's directions and weights the slowest waves most.", "Cahill's model gives 0.25 W/(m K) at 300 K for the conductivity that its lattice would have as a glass, which is roughly the least that it could have.", "In r²SCAN+D3 it is a metal, whose electrons carry and scatter heat, so Slack's estimate is left out."]}, "run_times": {"this_calculation": ["r²SCAN+D3 relaxation in a fixed cell for the elastic constants, 2 runs (1 atom, 23×23×23 k-mesh, 1 step): 6 to 10 s each on 16 vCPUs."]}}